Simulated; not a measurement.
{"formula": "Rb2TlGa3F12", "space_group": "R-3m", "property": "spin–orbit splittings at the band edges", "method": {"name": "r²SCAN with spin–orbit coupling", "program": "dft", "known_error": "In our tests on 11 semiconductors with no atom heavier than tellurium, r²SCAN's split-off energies were typically 5% under the measured ones (in Carrier and Wei, arXiv:cond-mat/0403409), while its gaps are usually too narrow, and its spin splittings have had only one test against measurement (Sakano et al., arXiv:1205.3005)."}, "notes": ["The bands, and so the gap, were made self-consistent with spin–orbit coupling, with no atom moved.", "The crystal has an inversion, which with time reversal keeps every level twofold, so no band's spins are split.", "Coordinates of k are in the reciprocal axes of the conventional cell.", "The remaining notes are on the crystal's structure and ground state.", "Without spin–orbit coupling, the gap in r²SCAN of a halide of Tl or Pb is typically about 10% too narrow."], "structure": {"cell": {"a": 7.334, "c": 18.236}, "sites": [["Rb", "6c", 0, 0, 0.3818], ["Tl", "3a", 0, 0, 0], ["Ga", "9d", 0.5, 0, 0.5], ["F", "18h", 0.128, 0.872, 0.1506], ["F", "18h", 0.1401, 0.8599, 0.7352]], "relaxed_in": "r²SCAN", "starting_structure": "a calculated one from the Alexandria database"}, "values": {"r²SCAN_gap_without_the_coupling_eV": 5.14, "r²SCAN_gap_with_the_coupling_eV": 5.08, "valence_top_at": "near k = (0.25, 0.33, 1.17)", "conduction_bottom_at": "zone-boundary point k = (0, 0, 1.5)", "valence_spin_splitting_meV": 0, "valence_spin_splitting_coefficient_α_eV_Å": 0, "conduction_spin_splitting_meV": 0, "conduction_spin_splitting_coefficient_α_eV_Å": 0}, "ground_state": {"method": "r²SCAN", "program": "dft", "energy_above_hull_meV_per_atom": 13, "magnetic_order": "none"}, "notes_on_the_results": {"notes": ["Without the coupling, neither edge is a threefold level that lies clear of the other bands, so no split-off energy is given."]}, "run_times": {"this_property": ["r²SCAN+SOC single point with band energies (18 atoms, 3×3×3 k-mesh, with a search for the band edges over many further k-points): 20 s on 16 vCPUs (Intel Xeon)."]}}